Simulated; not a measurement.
{"formula": "AgMgPO4", "space_group": "P-1", "property": "refractive index and optical absorption", "method": {"name": "r²SCAN by independent particles, moved to HSE06's gap, without excitons, local fields, phonons or spin–orbit coupling", "program": "dft", "known_error": "In our tests on 54 crystals with direct gaps over 1.2 eV, it missed the refractive index measured below the gap by 3% on average, while Abbe numbers were about a quarter too high, and absorption near the edge was often only half the measured."}, "notes": ["The onsets share the error of HSE06's gap. In our tests on 80 compounds of Cu or Ag, HSE06 missed the measured gap by 0.35 eV on average, and was usually too narrow.", "The remaining notes are on the crystal's structure and ground state.", "r²SCAN puts Cu's and Ag's filled d levels too high, so such a compound's gap is typically 0.8 to 1.5 eV too narrow, and can close."], "structure": {"cell": {"a": 5.615, "b": 6.528, "c": 9.514, "alpha": 74.58, "beta": 79.01, "gamma": 77.59}, "sites": [["Ag", "2i", 0.1995, 0.4609, 0.2682], ["Ag", "2i", 0.3016, 0.6166, 0.629], ["Mg", "2i", 0.2134, 0.8326, 0.9332], ["Mg", "2i", 0.3277, 0.9271, 0.2878], ["P", "2i", 0.1828, 0.1402, 0.5943], ["P", "2i", 0.3256, 0.2844, 0.9702], ["O", "2i", 0.0814, 0.7263, 0.3883], ["O", "2i", 0.1389, 0.1563, 0.9501], ["O", "2i", 0.1788, 0.9264, 0.7145], ["O", "2i", 0.2397, 0.5253, 0.925], ["O", "2i", 0.2465, 0.0995, 0.4403], ["O", "2i", 0.3741, 0.2605, 0.6206], ["O", "2i", 0.3757, 0.2094, 0.1345], ["O", "2i", 0.4151, 0.7788, 0.1152]], "relaxed_in": "r²SCAN", "starting_structure": "a guess, made by putting other elements into another crystal's structure, and relaxing or resizing it with learned potentials"}, "values": {"refractive_index_at_long_wavelengths": 1.75, "electronic_permittivity": 3.07, "refractive_index_at_589_nm": 1.77, "refractive_index_at_589_nm_by_polarisation": {"at 18° from c": 1.76, "at 35° from b": 1.77, "at 10° from a": 1.79}, "birefringence_at_long_wavelengths": 0.033, "birefringence_at_589_nm": 0.037, "abbe_number": 50, "onset_of_direct_absorption_at_1_per_μm_eV": 4.89, "onset_above_band_gap_eV": 1.3, "onset_of_direct_absorption_at_10_per_μm_eV": 6.19, "direct_absorption_at_589_nm_per_μm": 0, "efficiency_of_an_ideal_solar_cell_0.5_μm_thick_by_direct_absorption_percent": 0.0}, "ground_state": {"method": "r²SCAN", "program": "dft", "energy_above_hull_meV_per_atom": 0, "magnetic_order": "none"}, "notes_on_the_results": {"notes": ["Every transition is moved up by 1.24 eV, which makes the least direct gap 3.67 eV, as in HSE06. The band gap in HSE06 is 3.59 eV, and without phonons nothing is absorbed between the two.", "The transition across r²SCAN's least direct gap, at Γ, is forbidden or nearly so: its Kane energy 2|p|²/m is under 0.01 eV. The first transition at that point whose mean Kane energy is 1 eV or more lies 2.93 eV higher.", "Direct absorption that is under 1 per μm, but can still matter in a thick piece, begins at the least direct gap of 3.67 eV.", "Some polarisation reaches 1 per μm at 4.14 eV, and at 5.38 eV all of them do, a spread of 1.24 eV. The first polarisation lies at 36° from b and the last at 36° from b, 67° apart. In between, the strongest absorption falls back to 1.7 per μm, at 4.88 eV.", "Up to 11 eV, the mean ε₂, smoothed by 0.1 eV, has a peak of 2.1 at 7.9 eV."]}, "run_times": {"this_property": ["HSE06 single point with band energies (28 atoms, 32 k-points, bands at 4 k-points): 36 s on 16 vCPUs (AMD EPYC).", "r²SCAN single point with independent-particle optics (28 atoms, 60 k-points, 191 bands, k·p interpolation between the k-points): 33 s on 16 vCPUs (AMD EPYC).", "r²SCAN single point with independent-particle optics (28 atoms, 60 k-points, 1 k-point for the optics, 38 empty bands): 19 s on 16 vCPUs (AMD EPYC).", "Together these used 23 vCPU-minutes."]}}